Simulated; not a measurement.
{"formula": "ScZr4In", "space_group": "Cmmm", "property": "magnetic moments under pressure", "method": {"name": "r²SCAN, from cells of slightly less and more volume with the shape and atoms relaxed, at 0 K", "program": "dft", "known_error": "In our tests of r²SCAN on three strongly magnetic metals, the net moment's fall with pressure was within 12% of the measured one in two of them, but three times too small in YFe₂, and in 29 crystals whose d ln m/d ln V was 1 or more, another meta-GGA found no magnetic order in half, and typically differed by a factor of two in the rest."}, "caution": "Some of these results are doubtful; see the notes after them.", "values": {"log_moment_slope_with_log_volume": null, "hydrostatic_bulk_modulus_GPa": 83.4}, "structure": {"cell": {"a": 4.451, "b": 14.256, "c": 4.351}, "sites": [["Sc", "2a", 0, 0, 0], ["Zr", "4i", 0, 0.3325, 0], ["Zr", "4j", 0, 0.1721, 0.5], ["In", "2c", 0.5, 0, 0.5]], "relaxed_in": "r²SCAN", "starting_structure": "a calculated one from the Alexandria database"}, "ground_state": {"method": "r²SCAN", "program": "dft", "energy_above_hull_meV_per_atom": 35, "magnetic_order": "ferromagnetic", "kind_of_order_is_decided_in_this_method": false}, "notes_on_the_results": {"notes": ["With 2% less and more volume (steps of 0.02 in ln V), and the shape and atoms relaxed, in the same magnetic order, the pressure changes by +1.73 and −1.61 GPa, which is a bulk modulus of 83.4 GPa. Each 1% of volume changes a by 0.37%, b by 0.34% and c by 0.30%.", "The integral of the spin density's size, which is 0.18 μB per atom, changes by −2.32% when squeezed and by +1.31% when stretched. Those make no single slope, as where the spin state changes. The squeezed side alone gives a d ln m/d ln V of 1.16 and the stretched side 0.65, and neither counts as a result.", "The remaining notes are on the crystal's structure and ground state.", "The magnetic order is undecided, since the lowest states are too close to rank with confidence. DFT often gives a metal weak moments that the real one lacks, so this one's may not be real."]}, "run_times": {"this_property": ["r²SCAN relaxation in a fixed cell, 8 runs (6 atoms, 672 k-points, spin-polarised): from 18 s to 41 s (both of those: 2 steps) on 16 vCPUs, summing to 3.8 min."]}}